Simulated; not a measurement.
{"formula": "CsBaZnBr5", "space_group": "C2/c", "property": "relaxed structure and formation energy", "method": {"name": "r²SCAN+rVV10", "program": "dft"}, "notes": ["A learned potential took the relaxation's first steps, and DFT finished it. No distortion of lower symmetry was looked for, except any that an order of spins or orbitals brings, so the crystal may be unstable against one.", "The hull is built from a list of measured and predicted phases of these elements, in the same method. Most of those were relaxed by a learned potential and then loosely by DFT, which in a few left the potential's cell as it was.", "A label such as Br1 counts that element's sites, in the structure's order.", "The formation energy is relative to bcc Cs, bcc Ba, hcp Zn and solid Br₂.", "Our list of phases has no other structure of this formula, so none was compared.", "The gap of a halide in r²SCAN+rVV10 is typically 25 to 35% too narrow, by our tests."], "structure": {"cell": {"a": 9.867, "b": 13.564, "c": 10.561, "beta": 113.6}, "sites": [["Cs", "4e", 0, 0.3642, 0.25], ["Ba", "4a", 0, 0, 0], ["Zn", "4e", 0, 0.6874, 0.25], ["Br", "4e", 0, 0.1128, 0.25], ["Br", "8f", 0.1243, 0.2136, 0.6397], ["Br", "8f", 0.1673, 0.4146, 0.9371]], "relaxed_in": "r²SCAN+rVV10", "before_relaxation": {"source": "a calculated one from the Alexandria database", "space_group": "C2/c", "cell": {"a": 10.143, "b": 13.645, "c": 11.256, "beta": 112.96}, "sites": [["Cs", "4e", 0, 0.3566, 0.25], ["Ba", "4a", 0, 0, 0], ["Zn", "4e", 0, 0.6868, 0.25], ["Br", "4e", 0, 0.1004, 0.25], ["Br", "8f", 0.1188, 0.213, 0.6402], ["Br", "8f", 0.1675, 0.4192, 0.9191]]}}, "values": {"formation_energy_eV_per_atom": -1.786, "energy_above_hull_meV_per_atom": 98, "cohesive_energy_eV_per_atom": 3.3, "band_gap_eV": 4.38, "gap_is_direct": true, "least_direct_gap_eV": 4.38, "density_g_per_cm3": 3.77, "volume_Å3_per_atom": 40.48, "magnetic_order": "none", "dimensions_of_bonding": 3, "is_polar": false, "nearest_neighbours_Å": {"Zn–Br": 2.41, "Ba–Br": 3.05, "Cs–Br": 3.41}, "neighbours": {"Cs": "9 Br (5 at 3.41 to 3.61 and 4 at 4.30 to 4.31 Å)", "Ba": "6 Br (2 at 3.05, 2 at 3.26 and 2 at 3.29 Å) [BaBr₆ octahedron, angles 79 to 101°]", "Zn": "4 Br (2 at 2.41 and 2 at 2.44 Å) [ZnBr₄ tetrahedron, angles 104 to 113°]", "Br1": "2 Ba at 3.05 Å (120° apart) and 1 Cs at 3.41 Å", "Br2": "1 Zn at 2.41 Å, 1 Ba at 3.26 Å and 2 Cs at 3.57 and 4.31 Å", "Br3": "1 Zn at 2.44 Å, 1 Ba at 3.29 Å and 2 Cs at 3.61 and 4.30 Å"}, "lowest_mixture_of_other_formulas": [{"formula": "Cs2ZnBr4", "space_group": "Pnma", "share_of_atoms": 0.438, "formation_energy_eV_per_atom": -1.683, "structure_is_from": "the Materials Project"}, {"formula": "BaBr2", "space_group": "Pnma", "share_of_atoms": 0.375, "formation_energy_eV_per_atom": -2.556, "structure_is_from": "the Materials Project"}, {"formula": "ZnBr2", "space_group": "I4_1/acd", "share_of_atoms": 0.188, "formation_energy_eV_per_atom": -1.011, "structure_is_from": "the Materials Project"}], "energy_above_that_mixture_meV_per_atom": 98}, "notes_on_the_results": {"notes": ["Through its 6 Br, Ba shares corners with 2 Ba (Ba–Br–Ba 120°) and 4 Zn. Through its 4 Br, Zn shares corners with 4 Ba. That count leaves out Cs.", "No moments survive from a start with parallel spins.", "The band gap is direct, at Γ. The valence bands are as high at the zone-boundary point k = (0, 1, 0), to within 0.01 eV. Here k is in the reciprocal axes of the conventional cell."], "on_the_method": {"known_error": "On compounds with a large volume per atom in our tests, it missed measured formation enthalpies by 0.06 eV per atom and volumes by 1.7% on average. Its competing phases and elements may have used any of our builds. Put on one zero, their energies agreed within 0.13 meV per atom in nine of ten, but about one magnetic run in fifty ended in another state."}}, "run_times": {"relaxation_and_ground_state": ["The learned potential PET-MAD, first guess at the structure, which DFT may not use (16 atoms): 9 s on 4 vCPUs (AMD EPYC).", "r²SCAN+rVV10 single point (16 atoms, 16 k-points, spin-polarised): 12 s on 16 vCPUs (Intel Xeon).", "r²SCAN+rVV10 relaxation, 2 runs (16 atoms): 11 s (63 k-points, 2 steps) and 16 s (16 k-points, 6 steps) on 16 vCPUs (Intel Xeon).", "r²SCAN+rVV10 single point with band energies, 2 runs (16 atoms, 18 k-points): 17 s (bands at 21 k-points) and 18 s (bands at 56 k-points) on 16 vCPUs (Intel Xeon).", "Together these used 20 vCPU-minutes."]}}